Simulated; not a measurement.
{"material": "amorphous SiO₂/largely crystalline HfO₂ with an oxide layer of 75% Sn and 25% Tm", "family": "dipole layers between amorphous silica and largely crystalline hafnia", "design": {"dopant": "Sn", "codopant": "Tm", "share": 25}, "added_cations_1e14_per_cm2": {"Sn": 5.44, "Tm": 1.81}, "method": "Learned potentials made this structure. NEP89 quenched the two films, and PET-MAD relaxed them, and then, with every mass set to 25 u, melted the middle of the stack at 5000 K, held it at 3200 K for 4.5 ps, cooled it to 1400 K in 9 ps and then to 100 K, and relaxed it. r²SCAN in our DFT code at 500 eV (PAW, Γ point, dipole correction) then relaxed it for up to 12 steps, towards 0.12 eV/Å. Atoms tagged 0 stayed where the potentials put them, and those tagged 2 moved as one body. The undoped stacks' and crystalline oxides' values were calculated beforehand in our DFT code, with the same PAW files. A threshold shift is the vacuum step of a blank, which is the same stack with a layer of HfO₂, less this stack's. The learned potential is poor for open 4f shells, so it melted Lu in place of Tm, and only the DFT relaxation tells the two apart. There Tm is trivalent, with its 4f electrons held in the core, so their levels are left out of the gap.", "check_against_measurements": "This method missed its check: for six elements, differences between mean shifts were 0.32 V off, where 0.25 was allowed and predicting no change gives 0.44. That supports a large change's direction, and not its size. The other quantities are unchecked. No measured shift was compared for Sn. No measured shift was compared for Tm.", "limits": "There is no silicon channel, gate metal or fixed charge, and the layer was put at the interface by hand. The potentials have no explicit long-range electrostatics. PET-MAD's energies favour large dipoles more than r²SCAN's do, so it probably exaggerates differences between layers. The slab's free faces can set its gap. The melt's height is fixed by an assumed volume for each oxide, which the added thickness mostly repeats.", "note": "This is one small glass. Its step scatters from glass to glass by 0.6 to 1.2 V, depending on the layer, so only the mean of many is a prediction. A state's shares are as our DFT code divides it among the atoms, and another division would give other shares.", "caution": "Some of these results are doubtful; see the notes after them.", "zero_of_the_shifts": "The blank only adds HfO₂ to HfO₂, which should shift nothing, yet its vacuum step lies 0.26 ± 0.05 V from that of the stack with no layer, for an unknown cause. So the zero of these shifts is unsure by about that much, and those from the blank were mostly more negative than the measured ones. This layer's mean shift is negative from the blank and positive from the stack with no layer, so the calculation doesn't show which way it moves a threshold.", "threshold_shift_of_all_cells_V": {"mean": -0.07, "standard_error": 0.075, "cells": 117, "mean_from_the_stack_with_no_layer": 0.19}, "r2SCAN": {"vacuum_step_hafnia_less_silica_eV": -0.816, "slab_gap_eV": 0.929, "highest_filled_state_shares": {"O": 0.96, "Si": 0.0, "Hf": 0.04, "Sn": 0.0, "Tm": 0.0}, "lowest_empty_state_shares": {"O": 0.57, "Si": 0.0, "Hf": 0.07, "Sn": 0.36, "Tm": 0.0}, "threshold_shift_V": -0.135, "largest_force_left_eV_per_angstrom": 2.319, "dopants": {"Sn": {"effective_coordination_number": 4.97, "oxygen_bond_angstrom": 2.04, "share_of_its_oxygens_on_Si": 0.25, "share_of_its_oxygens_on_Hf": 0.67}, "Tm": {"effective_coordination_number": 6.33, "oxygen_bond_angstrom": 2.293, "share_of_its_oxygens_on_Si": 0.14, "share_of_its_oxygens_on_Hf": 0.86}}, "Si_O_Si_bridges": 44, "oxygens_on_one_Si": 8, "O_O_bonds": 0}, "structure_from_the_learned_potentials": {"cell_angstrom": [10.5, 10.5, 29.0], "elements": "O O O O Si O O Si O O O Si O O Si O O Si O O O O O O O O O O Si O Si O Si O O Si O Si O O O O Si O Si O O Si O O Si Si Si O O Si O O O O O Si Si O Si Si O Si Si Si O O O O O O O O O O Hf Hf Hf Hf Hf O Hf O O Hf Hf O O O O O O O O Hf O O O Hf Hf O Hf O O Hf Hf O Hf O O Hf O O O O O O Hf O O Hf Hf Hf O O Hf Hf Hf O Hf O O O O O O O O O O Sn O O O Sn O Tm O Tm O Sn Sn O O O Sn O Sn O O O O", "tags": "01000010101100001000110010110110011101110110101010101000111111100011011021212121222121112212122222112212122111122221211112211211211122221111122111111111111111111111111", "positions_angstrom": [[1.927, 1.31, 7.535], [8.164, 9.736, 12.206], [3.949, 4.829, 5.764], [0.362, 1.265, 5.414], [1.901, 1.433, 5.903], [4.692, 8.739, 5.28], [6.614, 7.078, 12.076], [2.369, 4.428, 5.894], [1.074, 1.374, 11.9], [0.579, 6.617, 7.338], [0.616, 6.584, 11.66], [3.61, 7.52, 13.971], [9.398, 4.539, 7.115], [5.057, 4.369, 7.965], [8.849, 8.543, 5.96], [2.846, 0.21, 5.388], [1.5, 9.223, 11.704], [0.757, 1.27, 8.652], [10.086, 7.746, 5.239], [2.122, 8.178, 5.759], [9.072, 1.619, 11.207], [8.725, 5.736, 11.424], [7.41, 8.107, 5.327], [7.438, 3.297, 8.34], [5.339, 3.299, 10.274], [5.612, 6.641, 6.574], [4.822, 8.016, 9.624], [4.396, 5.662, 10.831], [5.364, 5.053, 6.534], [10.416, 3.889, 11.648], [4.802, 4.225, 11.528], [6.166, 9.104, 7.398], [8.04, 3.655, 6.863], [3.437, 3.672, 12.165], [0.006, 5.251, 9.43], [8.907, 8.602, 9.139], [9.86, 1.13, 7.847], [1.921, 0.213, 11.149], [5.213, 9.642, 12.117], [0.521, 2.54, 9.608], [2.357, 2.89, 5.341], [8.435, 10.105, 9.607], [7.43, 6.467, 10.821], [6.804, 4.389, 6.053], [0.011, 2.363, 11.159], [1.598, 4.3, 7.35], [2.433, 7.409, 10.064], [5.981, 8.136, 6.09], [4.905, 10.188, 17.102], [1.528, 5.65, 5.139], [5.098, 0.269, 10.986], [9.491, 1.085, 6.26], [6.181, 4.049, 9.114], [8.904, 10.156, 5.808], [3.611, 9.394, 7.586], [0.962, 7.053, 5.821], [0.464, 1.877, 19.032], [10.38, 8.268, 9.755], [7.827, 7.643, 9.81], [1.317, 0.112, 9.627], [6.779, 5.372, 9.816], [8.052, 0.358, 11.046], [3.903, 7.193, 10.744], [8.875, 8.168, 7.534], [4.966, 9.235, 8.477], [0.256, 5.11, 7.853], [3.69, 7.584, 12.342], [10.226, 5.358, 11.029], [3.306, 9.262, 5.987], [1.076, 7.912, 10.798], [5.189, 0.029, 9.376], [8.444, 2.309, 6.04], [2.569, 6.544, 23.798], [2.642, 0.058, 20.208], [2.565, 1.295, 23.801], [4.525, 3.033, 14.829], [6.067, 8.984, 23.857], [2.109, 6.311, 17.699], [4.314, 1.334, 21.847], [7.717, 7.298, 16.635], [9.568, 5.173, 22.327], [4.317, 2.588, 23.431], [0.818, 7.836, 23.429], [1.326, 10.104, 15.955], [7.816, 7.837, 23.428], [2.006, 4.119, 16.001], [0.922, 6.397, 19.404], [9.506, 10.375, 20.27], [7.816, 1.337, 21.846], [0.817, 2.586, 23.43], [0.828, 10.454, 19.313], [2.568, 8.985, 23.861], [2.257, 10.021, 17.737], [0.819, 4.058, 22.041], [0.813, 1.336, 21.845], [2.567, 3.736, 23.858], [9.566, 6.541, 23.799], [7.814, 6.587, 21.844], [6.857, 4.886, 15.489], [2.629, 4.181, 17.877], [6.065, 6.544, 23.799], [9.567, 3.732, 23.852], [8.037, 8.232, 19.358], [2.569, 10.423, 22.332], [9.364, 8.417, 17.595], [6.067, 1.295, 23.801], [6.067, 5.173, 22.328], [10.162, 10.309, 17.515], [9.589, 5.223, 20.252], [9.636, 3.246, 18.918], [3.972, 9.643, 18.958], [7.817, 9.31, 22.041], [6.067, 10.424, 22.331], [9.568, 8.981, 23.852], [6.068, 3.735, 23.856], [7.684, 10.388, 19.448], [4.315, 6.585, 21.842], [7.647, 9.827, 17.464], [7.693, 4.668, 18.376], [3.12, 5.963, 14.375], [5.177, 7.897, 18.193], [4.317, 4.058, 22.042], [4.317, 7.835, 23.429], [0.349, 8.316, 19.113], [0.796, 4.369, 18.647], [7.817, 2.588, 23.43], [6.613, 3.35, 14.398], [8.424, 5.392, 16.547], [4.317, 9.308, 22.042], [2.645, 5.354, 20.132], [4.288, 6.496, 19.559], [7.957, 6.308, 19.694], [9.569, 10.423, 22.329], [0.821, 9.309, 22.042], [2.567, 5.173, 22.329], [7.816, 4.06, 22.04], [5.793, 10.27, 20.041], [7.13, 9.504, 14.91], [2.84, 0.714, 15.278], [3.077, 8.03, 19.705], [6.089, 5.621, 20.207], [9.567, 1.291, 23.802], [0.816, 6.584, 21.844], [1.164, 3.346, 13.663], [5.109, 7.914, 14.576], [6.642, 8.774, 13.134], [10.044, 5.28, 15.332], [6.552, 1.054, 11.151], [6.408, 1.844, 15.923], [4.421, 1.44, 16.177], [9.391, 3.277, 16.92], [8.466, 1.156, 16.445], [4.489, 4.99, 18.18], [1.348, 6.516, 15.721], [8.521, 2.716, 14.507], [5.827, 3.498, 18.93], [2.952, 3.936, 14.058], [9.629, 6.391, 18.054], [0.157, 8.277, 16.023], [3.755, 2.463, 17.768], [10.427, 3.19, 15.116], [0.051, 1.157, 15.454], [6.143, 8.64, 16.475], [5.951, 4.182, 12.682], [3.493, 0.661, 11.178], [2.436, 8.32, 14.785], [8.116, 1.715, 18.642]]}, "structure_after_r2SCAN": {"cell_angstrom": [10.5, 10.5, 29.0], "elements": "O O O O Si O O Si O O O Si O O Si O O Si O O O O O O O O O O Si O Si O Si O O Si O Si O O O O Si O Si O O Si O O Si Si Si O O Si O O O O O Si Si O Si Si O Si Si Si O O O O O O O O O O Hf Hf Hf Hf Hf O Hf O O Hf Hf O O O O O O O O Hf O O O Hf Hf O Hf O O Hf Hf O Hf O O Hf O O O O O O Hf O O Hf Hf Hf O O Hf Hf Hf O Hf O O O O O O O O O O Sn O O O Sn O Tm O Tm O Sn Sn O O O Sn O Sn O O O O", "tags": "01000010101100001000110010110110011101110110101010101000111111100011011021212121222121112212122222112212122111122221211112211211211122221111122111111111111111111111111", "positions_angstrom": [[1.927, 1.31, 7.535], [8.063, 9.678, 12.106], [3.949, 4.829, 5.764], [0.362, 1.265, 5.414], [1.901, 1.433, 5.903], [4.692, 8.739, 5.28], [6.51, 6.994, 11.979], [2.369, 4.428, 5.894], [0.844, 1.228, 11.821], [0.579, 6.617, 7.338], [0.687, 6.476, 11.641], [3.6, 7.228, 13.774], [9.398, 4.539, 7.115], [5.057, 4.369, 7.965], [8.849, 8.543, 5.96], [2.846, 0.21, 5.388], [1.448, 9.141, 11.68], [0.757, 1.27, 8.652], [10.086, 7.746, 5.239], [2.122, 8.178, 5.759], [8.923, 1.611, 11.054], [8.75, 5.878, 11.408], [7.41, 8.107, 5.327], [7.438, 3.297, 8.34], [5.271, 3.178, 10.157], [5.612, 6.641, 6.574], [4.781, 7.971, 9.558], [4.226, 5.556, 10.575], [5.364, 5.053, 6.534], [10.201, 3.829, 11.616], [4.647, 4.162, 11.304], [6.166, 9.104, 7.398], [8.04, 3.655, 6.863], [3.305, 3.534, 11.906], [-0.001, 5.213, 9.43], [8.803, 8.573, 9.123], [9.86, 1.13, 7.847], [1.8, 0.138, 11.115], [5.052, 9.67, 12.222], [0.534, 2.533, 9.618], [2.357, 2.89, 5.341], [8.272, 10.074, 9.547], [7.395, 6.434, 10.756], [6.804, 4.389, 6.053], [-0.119, 2.311, 11.088], [1.598, 4.3, 7.35], [2.332, 7.416, 9.922], [5.981, 8.136, 6.09], [4.785, 9.781, 16.736], [1.528, 5.65, 5.139], [4.963, 0.256, 11.036], [9.491, 1.085, 6.26], [6.168, 3.989, 9.081], [8.904, 10.156, 5.808], [3.611, 9.394, 7.586], [0.962, 7.053, 5.821], [0.388, 1.496, 18.52], [10.227, 8.219, 9.844], [7.679, 7.586, 9.688], [1.255, 0.051, 9.581], [6.753, 5.239, 9.902], [7.928, 0.332, 10.983], [3.801, 7.116, 10.564], [8.875, 8.168, 7.534], [4.966, 9.235, 8.477], [0.256, 5.11, 7.853], [3.681, 7.458, 12.17], [10.195, 5.325, 11.012], [3.306, 9.262, 5.987], [1.011, 7.844, 10.762], [5.172, -0.016, 9.451], [8.444, 2.309, 6.04], [2.456, 5.988, 23.35], [2.534, -0.388, 19.767], [2.452, 0.738, 23.353], [4.512, 2.41, 14.272], [5.954, 8.428, 23.408], [2.09, 5.866, 17.374], [4.201, 0.778, 21.398], [7.643, 6.942, 16.055], [9.455, 4.617, 21.878], [4.204, 2.031, 22.983], [0.705, 7.28, 22.98], [1.16, 9.628, 15.59], [7.703, 7.281, 22.98], [2.143, 3.775, 15.695], [0.825, 5.956, 19.061], [9.403, 9.903, 19.781], [7.703, 0.781, 21.398], [0.704, 2.03, 22.981], [0.722, 10.07, 18.909], [2.455, 8.428, 23.412], [2.144, 9.61, 17.327], [0.706, 3.502, 21.592], [0.7, 0.779, 21.396], [2.455, 3.179, 23.41], [9.453, 5.985, 23.35], [7.702, 6.03, 21.396], [6.639, 4.2, 15.407], [2.542, 3.746, 17.622], [5.952, 5.987, 23.35], [9.454, 3.176, 23.404], [7.914, 7.749, 18.935], [2.457, 9.867, 21.884], [9.253, 8.006, 17.292], [5.954, 0.738, 23.353], [5.954, 4.617, 21.879], [10.061, 9.895, 17.058], [9.441, 4.695, 19.788], [9.511, 2.852, 18.456], [3.849, 9.152, 18.61], [7.704, 8.753, 21.592], [5.954, 9.867, 21.883], [9.455, 8.425, 23.404], [5.955, 3.179, 23.407], [7.552, 10.093, 19.11], [4.202, 6.028, 21.393], [7.557, 9.424, 17.177], [7.542, 4.213, 17.94], [3.15, 5.654, 14.088], [5.058, 7.452, 17.769], [4.204, 3.501, 21.593], [4.204, 7.279, 22.98], [0.281, 7.852, 18.677], [0.622, 4.004, 18.1], [7.705, 2.031, 22.981], [6.476, 2.952, 13.873], [8.397, 5.087, 16.099], [4.204, 8.751, 21.594], [2.588, 4.759, 19.623], [4.227, 6.021, 19.141], [7.797, 5.851, 19.347], [9.456, 9.866, 21.881], [0.708, 8.753, 21.594], [2.455, 4.616, 21.88], [7.704, 3.503, 21.591], [5.669, 9.778, 19.601], [7.0, 9.434, 14.738], [2.613, 0.345, 14.861], [2.977, 7.54, 19.344], [5.958, 5.229, 19.801], [9.455, 0.734, 23.353], [0.703, 6.028, 21.396], [1.15, 3.06, 13.432], [5.083, 7.669, 14.386], [6.554, 8.68, 12.977], [9.934, 4.852, 14.897], [6.424, 1.052, 11.284], [6.306, 1.524, 15.668], [4.27, 0.876, 15.678], [9.204, 2.85, 16.44], [8.379, 0.588, 15.947], [4.488, 4.585, 17.619], [1.298, 6.097, 15.403], [8.348, 2.3, 13.942], [5.834, 3.102, 17.099], [2.955, 3.609, 13.82], [9.477, 5.927, 17.604], [0.034, 7.815, 15.666], [3.95, 2.15, 17.197], [10.197, 2.744, 14.638], [-0.128, 0.731, 14.98], [6.07, 8.262, 16.195], [5.769, 4.164, 12.51], [3.361, 0.634, 11.167], [2.383, 7.959, 14.582], [7.868, 1.407, 18.223]]}, "notes_on_the_results": {"known_limit": "Where our DFT code holds a lanthanide's 4f shell in the core, it uses pslibrary's PAW files with an added f projector. That projector was set by agreement with VASP, so a repeat in VASP isn't wholly independent. "}, "run_times": ["melt and quench of 2 cells with the learned potential PET-MAD, 64 runs (167 atoms): 2,134 to 5,450 s each on 4 vCPUs (AMD EPYC, Intel Xeon).", "r²SCAN relaxation in our DFT code, 127 runs (167 atoms): 148 to 1,973 s each on 16 vCPUs (AMD EPYC, Intel Xeon).", "HSE06 single point in our DFT code, 4 runs (167 atoms): 492 to 807 s each on 16 vCPUs (AMD EPYC)."]}